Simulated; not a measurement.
{"formula": "WCuAl2", "space_group": "Cmmm", "property": "optical response and colour of a metal", "method": {"name": "r²SCAN", "program": "dft", "known_error": "In our tests on 21 metals, its reflectance near 633 nm missed the measured one by 4 percentage points in the median, but by 19 to 28 in copper, TiN and AuAl₂, and in an earlier test by 38 in VN."}, "notes": ["The spectrum is that of independent particles, without local fields or spin–orbit coupling. The free electrons' damping isn't calculated, but taken as 0.1 eV. The transitions between bands are smeared by 0.1 eV, and their lifetimes, which would smooth peaks and dips, are left out.", "A reflectance is a flat surface's at normal incidence, and the colour is that of its mirror reflection in daylight. They and ε are means over polarisations. The film is free-standing and has that mean ε, and the sunlight is AM1.5G. The sphere is far smaller than the wavelength, and a value for a range is a mean over photon energy.", "r²SCAN puts the filled d bands of Cu too high, so any transitions from them begin too low, in a true metal by some tenths of an eV.", "The lowest plasmon is taken as the first energy at which ε₁ rises through zero with an ε₂ under 2, or under 5 if that zero is sharp. The strongest peak of energy loss can lie far higher. Over 8 eV ε₁ often grazes zero, so the plasmon can be many eV wide, and another zero could have counted. Its energy hasn't been tested against measurement."], "values": {"unscreened_plasma_energy_of_free_electrons_eV": 5.87, "least_unscreened_plasma_energy_over_polarisations_eV": 5.57, "polarisation_of_plasmon_and_onset": "none, as they are those of the mean ε", "lowest_plasmon_eV": 18.57, "interband_onset_eV": null, "reflectance_percent": {"450 nm": 47, "550 nm": 49, "633 nm": 48, "650 nm": 49}, "permittivity_at_633_nm": {"ε1": 1.4, "ε2": 18}, "interband_ε2": {"0.5 eV": 28, "0.75 eV": 22, "1 eV": 21, "1.25 eV": 18, "1.5 eV": 19, "2 eV": 17, "3 eV": 14, "5 eV": 10}, "colour_CIELAB": {"L*": 75, "a*": -2, "b*": 1, "C*": 3}, "sunlight_absorbed_by_an_opaque_piece_percent": 43, "daylight_through_a_10_nm_film_percent": 26, "width_of_hyperbolic_range_eV": 0.0, "absorption_of_a_small_sphere_in_water_um2_per_um3": {"400 to 700 nm": 14, "700 to 1350 nm": 6.9}, "mean_interband_ε2_from_800_to_2500_nm": 21}, "structure": {"cell": {"a": 5.586, "b": 7.464, "c": 2.756}, "sites": [["W", "2a", 0, 0, 0], ["Cu", "2b", 0.5, 0, 0], ["Al", "4f", 0.25, 0.25, 0.5]], "relaxed_in": "r²SCAN", "starting_structure": "a calculated one from the Alexandria database"}, "ground_state": {"method": "r²SCAN", "program": "dft", "energy_above_hull_meV_per_atom": 111, "magnetic_order": "none"}, "notes_on_the_results": {"notes": ["The free electrons' plasma energy is 5.87 eV (5.6 along a, 6.2 along b and 5.8 along c). The mean ε₁ first rises through zero at 1.64 eV, but with an ε₂ of 19 that is too damped to count as a plasmon. The lowest zero that is sharp, or has little loss, is the plasmon at 18.57 eV.", "Up to 8 eV, the mean ε₂ of the transitions between bands has a local peak of 17 at 3.8 eV. It is already over 1 at 0.3 eV, the lowest energy that is looked at, so no onset is given. A clear window, in which it stays under 1 just above the plasmon, is looked for only where the plasmon lies under 5 eV.", "At 633 nm, by axis, ε is 2.1 + 9.2i along a, −3.1 + 27i along b and 5.3 + 16i along c. Depending on the polarisation, it reflects 37% along a, 61% along b and 46% along c, a contrast of 24 points.", "The absorption of a small sphere of it in water has no strong, clear peak between 0.5 and 5 eV, but rises to 51 μm² per μm³ by 5 eV. The sphere's plasmon needs ε₁ near −3.5 and a small ε₂.", "From 1.24 eV to 3.14 eV, ε₁ is negative for one polarisation and positive for another, and that is the widest of several such stretches. But to count as hyperbolic it has to be larger in size than ε₂ in both, and no such range is 0.05 eV wide. Within that stretch it comes nearest at 2.52 eV, where ε is 4.9 + 14i along a, −5.8 + 17i along b and 4.9 + 16i along c."]}, "run_times": {"this_property": ["r²SCAN single point with independent-particle optics (4 atoms, 1,024 k-points, 46 bands, k·p interpolation between the k-points): 72 s on 4 vCPUs (Intel Xeon)."]}}